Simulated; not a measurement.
{"material": "amorphous Ga₉Ge₇Te₈₄", "nominal_atomic_percent": {"Ga": 9.0, "Ge": 7.0, "Te": 84.0}, "how_its_cells_were_made": "A learned potential (a NEP) cooled 6 melts of about 100 atoms (starting temperature 1200 K) at 0.7 K/ps, under 0.3 GPa, and another, PET-MAD, annealed them. VASP, in r²SCAN+rVV10 without spin, then relaxed each glass's atoms and volume at 0 K. The melts were cooled under a load, which was chosen to bring six trial glasses near their measured densities. So fast a quench leaves more disorder than a real glass has, and the composition may really crystallise or unmix.", "cell": "Number 2 of 6. One cell's values scatter about the glass's.", "atoms_in_the_cell": {"Ga": 8, "Ge": 7, "Te": 82}, "structure": {"method": "A learned potential's quench, last relaxed in r²SCAN+rVV10 by our DFT code.", "cubic_cell_side_angstrom": 15.155, "positions_angstrom": {"Ga": [[0.44, 11.99, 6.15], [8.26, 10.28, 2.02], [11.28, 2.36, 4.56], [5.76, 3.46, 5.4], [11.88, 4.53, 9.73], [7.65, 1.57, 11.32], [3.2, 2.08, 2.94], [7.08, 6.45, 5.72]], "Ge": [[2.82, 11.96, 0.24], [14.35, 2.44, 11.59], [12.85, 10.38, 8.62], [8.75, 4.86, 3.12], [11.33, 12.4, 1.99], [3.74, 2.9, 11.85], [11.45, 14.99, 12.23]], "Te": [[2.91, 6.29, 3.63], [3.43, 8.13, 5.64], [10.26, 1.63, 10.57], [14.72, 13.62, 7.97], [9.12, 2.23, 2.76], [10.91, 12.48, 11.97], [6.16, 5.25, 3.42], [15.06, 0.94, 5.13], [5.42, 9.57, 13.94], [7.08, 1.3, 4.71], [12.82, 4.26, 3.62], [13.6, 5.74, 6.54], [12.47, 0.06, 4.79], [9.78, 3.13, 6.63], [6.4, 3.86, 11.85], [9.33, 4.94, 9.45], [2.44, 3.91, 1.23], [5.33, 0.75, 2.16], [12.73, 8.9, 1.12], [14.35, 8.12, 5.09], [8.22, 13.11, 11.78], [2.24, 14.34, 11.48], [0.06, 12.01, 3.56], [4.66, 12.93, 11.56], [6.55, 8.53, 1.07], [9.58, 13.78, 3.32], [2.75, 15.09, 8.83], [0.78, 1.07, 2.5], [6.89, 1.06, 8.79], [12.1, 12.76, 8.0], [12.67, 10.88, 3.71], [7.92, 12.69, 6.69], [11.41, 8.0, 11.82], [10.02, 6.05, 1.19], [10.73, 8.83, 8.3], [9.04, 11.12, 8.75], [14.69, 7.07, 1.89], [5.63, 13.64, 7.9], [6.46, 3.71, 14.65], [10.17, 10.84, 0.27], [13.86, 10.42, 11.1], [3.36, 2.39, 5.54], [1.56, 10.02, 14.17], [2.83, 5.35, 11.19], [0.77, 2.65, 13.63], [0.28, 3.33, 9.41], [9.74, 5.74, 5.43], [6.77, 8.98, 5.42], [14.45, 11.83, 14.77], [13.01, 6.85, 9.19], [7.19, 9.78, 11.75], [4.42, 9.27, 8.83], [3.54, 13.52, 4.23], [2.17, 8.06, 1.59], [2.84, 10.02, 11.0], [9.56, 0.02, 8.28], [10.66, 0.07, 14.78], [6.33, 7.71, 10.16], [3.98, 0.39, 14.73], [12.98, 14.14, 0.86], [5.1, 12.93, 14.35], [4.11, 11.39, 2.54], [9.3, 9.15, 4.16], [7.69, 0.14, 13.49], [4.09, 2.35, 9.17], [4.42, 5.47, 0.0], [7.14, 12.61, 2.51], [0.58, 8.38, 11.0], [15.08, 9.61, 7.35], [12.7, 7.01, 14.08], [3.07, 11.94, 6.44], [0.83, 5.36, 13.13], [6.11, 4.89, 7.53], [13.01, 2.86, 8.08], [1.28, 13.96, 14.7], [1.11, 4.5, 6.29], [10.56, 3.49, 0.25], [12.25, 3.83, 12.24], [2.4, 6.46, 7.7], [13.9, 15.01, 11.48], [9.27, 6.13, 11.96], [13.21, 3.03, 1.22]]}}, "density": {"method": "The volume that VASP's r²SCAN+rVV10 gave after the learned potential's quench.", "known_error": "It was about 4% under the measured density in 32 chalcogenide glasses and films.", "g_per_cm3": 5.5}, "thermal_conductivity": {"method": "Calculated by the harmonic theory of Allen and Feldman, in r²SCAN+rVV10 without spin, by our plane-wave PAW DFT code. That relaxed the cell's atoms again at its volume, to 0.003 eV/Å, and found its force constants by perturbation theory, at 420 eV and Γ. They were interpolated to 4×4×4 wavevectors, with the long-ranged forces of the Born charges. A mode's diffusivity sums its couplings to the others by the heat flux, and we gave that sum's delta function a Gaussian's standard deviation of 0.27 meV, which is four spacings of the lower half of the modes. The modes have Bose–Einstein statistics, and the structure is frozen at every temperature. Anharmonicity, the long free paths of sound waves, any electrons' heat and a film's interfaces are left out.", "known_error": "It usually reads low, and it failed its check on changes. For about 35 chalcogenide glasses and films at room temperature, it gave a median of about 0.75 of the measured value, and 0.6 to 1.15 for eight in ten. Most bulk selenides read about 0.7, as did Ge₂Sb₂Te₅, the best-measured film, while one laboratory's films and two Te-rich glasses mostly read high. It followed the changes among bulk Ge–Ga–Se glasses, but among like tellurides it did worse than assuming none. Other temperatures are unchecked, and many such glasses soften or crystallise below 600 K.", "cautions": ["Some of these results are doubtful; see the notes after them."], "at_300_k_w_per_m_k": 0.129, "along_x_y_and_z_at_300_k_w_per_m_k": [0.149, 0.109, 0.13], "by_temperature_w_per_m_k": {"100 K": 0.123, "150 K": 0.127, "200 K": 0.128, "250 K": 0.129, "300 K": 0.129, "400 K": 0.13, "500 K": 0.13, "600 K": 0.13}, "notes_on_the_results": {"cautions": ["In this cell, some interpolated modes away from Γ are imaginary, and are left out."]}}, "dielectric_response": {"method": "Perturbation theory in r²SCAN+rVV10 by our DFT code, on one shifted k-point, with the ions' part from the harmonic modes at Γ. One soft mode can dominate that part in a cell.", "known_error": "These weren't checked against measurements, and defect levels in a quenched cell's gap can inflate them. In 99 chalcogenide cells the electronic constant was a median 6% above that of a method in VASP, and the static one 9%. In this cell, the program warned that the k-points may be too few for this response.", "electronic_dielectric_constant": 16.7, "static_dielectric_constant": 41.1, "mean_born_charges_e": {"Ga": 2.41, "Ge": 2.05, "Te": -0.41}}, "run_times": ["r²SCAN+rVV10 relaxation, perturbation theory with a field and Allen–Feldman sums in our DFT code (97 atoms): 4,869 s on 16 vCPUs (AMD EPYC)."]}